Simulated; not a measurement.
{"formula": "ScMn3B2", "space_group": "P6/mmm", "property": "electric field gradients and quadrupole couplings", "method": {"name": "r²SCAN", "program": "dft", "known_error": "In our tests on 74 crystals, none a known magnet or with a U, 83 quadrupole couplings lay typically 10% from the measured ones, but small ones can be far off, and in four salts with nearly degenerate d orbitals Fe's Mössbauer splittings were mostly 1.6 to 3 times too large."}, "notes": ["The gradients are for atoms at rest. Vzz is the tensor's principal value of largest size. A coupling is the size of eQVzz/h, for the isotope's tabulated quadrupole moment Q (Stone, IAEA, INDC(NDS)-0833, 2021).", "The gradients are those of the magnetic state, whose order, uneven filling of the orbitals or slight distortion can give a site a gradient or an asymmetry that the structure's symmetry forbids. Where it makes a site's atoms differ, the largest is given. An NQR line leaves out the hyperfine field of that order, which would split it.", "The remaining notes are on the crystal's structure and ground state.", "r²SCAN can give a metal moments that are too large, or that the real one lacks, and can choose the wrong order."], "caution": "Some of these results are doubtful; see the notes after them.", "structure": {"cell": {"a": 5.129, "c": 3.004}, "sites": [["Sc", "1a", 0, 0, 0], ["Mn", "3g", 0.5, 0, 0.5], ["B", "2c", "1/3", "2/3", 0]], "relaxed_in": "r²SCAN", "starting_structure": "a calculated one from the Alexandria database"}, "values": {"sites": {"Sc": {"Vzz_1e21_V_per_m2": -0.64, "asymmetry": 0.0, "isotope": "45Sc", "quadrupole_coupling_size_MHz": 3.39, "highest_NQR_line_MHz": 0.726}, "Mn": {"Vzz_1e21_V_per_m2": -6.93, "asymmetry": 0.09, "isotope": "55Mn", "quadrupole_coupling_size_MHz": 55.3, "highest_NQR_line_MHz": 16.6}, "B": {"Vzz_1e21_V_per_m2": -0.55, "asymmetry": 0.0, "Vzz_axis": "along c", "isotope": "11B", "quadrupole_coupling_size_MHz": 0.538, "highest_NQR_line_MHz": 0.269}}}, "ground_state": {"method": "r²SCAN", "program": "dft", "energy_above_hull_meV_per_atom": 92, "magnetic_order": "ferromagnetic"}, "notes_on_the_results": {"notes": ["By Löwdin's projections, B's p orbital along the axis of Vzz holds 0.97 electrons, and the two across it 0.96 each on average. These counts move charge from anions to cations, so they compare only between sites with like neighbours, and to about 0.03 electron. In our tests an imbalance of under 0.2 electron followed the gradient poorly.", "At Sc and Mn, a coarser mesh of k-points may change the gradient by up to a quarter, or by 0.04 × 10²¹ V/m² where it is small."]}, "run_times": {"this_property": ["r²SCAN single point with electric field gradients (6 atoms, 6,912 k-points, spin-polarised): 52 s on 16 vCPUs (Intel Xeon).", "r²SCAN single point with electric field gradients (6 atoms, 3,087 k-points, spin-polarised): 96 s on 4 vCPUs (Intel Xeon).", "r²SCAN single point (6 atoms, 1,600 k-points, spin-polarised): 36 s on 4 vCPUs (Intel Xeon).", "Together these used 23 vCPU-minutes."]}}